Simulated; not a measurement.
{"formula": "Co3Ga4", "space_group": "R-3m", "property": "phonon spectrum", "method": {"name": "harmonic phonons by finite displacements in r²SCAN", "program": "The DFT code for the forces and phonopy 4.13 for the interpolation, with our own scripts for the force constants and sums", "known_error": "In our tests on crystals that r²SCAN makes magnetic metals, the highest optical frequency at Γ, without any longitudinal shift, was typically 4% from the measured one and at worst 19% (12 crystals), but it gave a stable ferromagnet (hcp Co) a large imaginary mode in two programs."}, "notes": ["The force constants are from frozen waves at 6 distinct wavevectors, on a superlattice that is at least 8 Å across. One 10.5 Å across wasn't run, since it might have passed our limits on one calculation's memory, time or number of runs.", "Its magnetic state has less symmetry than its space group, as has any distortion that comes with it, which can split modes, and where it makes two kinds of one named point, the softer is listed.", "The electrons are smeared by 0.15 eV, which weakens any anomaly that comes from the Fermi surface.", "On a superlattice under 10 Å across the displacements may be off by 5% or more, since it has few of the long waves on which they rest.", "The sums over the modes are given whether or not the crystal survives to each temperature, and leave out anharmonicity, thermal expansion, the electrons' part and the spins' part.", "The k-points can move a metal's low modes far: in our tests a denser mesh raised one by half in one metal, and made a large imaginary one real in another.", "The spectrum is that of this magnetic state, and weak moments that the real metal lacks could hide an instability.", "An instability that the Fermi surface causes between the calculated wavevectors could be missed, as could a weak one to a uniform strain.", "The Debye temperature is that of a Debye spectrum with the same mean frequency, and can lie far from the usual one, which rests on the sound waves.", "The dispersion's lines are in the reciprocal axes of the conventional cell, and run from Γ up to the wave that doubles the primitive cell. A point with * is interpolated, which is least sure for the lowest branches, and can make a real mode imaginary. On a superlattice under 10 Å across, a low mode with * can be off by half or more, as one was in our test of HfVGe. The moments make some equivalent directions unlike. Each line is only one of those, and its indices don't say which.", "Wavevectors q are in the reciprocal axes of the conventional cell.", "The remaining notes are on the crystal's structure and ground state.", "r²SCAN puts the magnetic metals Cr, Fe and Co too low in energy beside many of their compounds, so one that has been made can seem unstable, most of all where that element is among its competing phases."], "caution": "The crystal's structure or ground state is in some doubt; see the notes after the results.", "structure": {"cell": {"a": 4.016, "c": 19.319}, "sites": [["Co", "3a", 0, 0, 0], ["Co", "6c", 0, 0, 0.2544], ["Ga", "6c", 0, 0, 0.1292], ["Ga", "6c", 0, 0, 0.3811]], "relaxed_in": "r²SCAN", "starting_structure": "a calculated one from the Alexandria database"}, "values": {"has_imaginary_modes": false, "highest_frequency_cm-1": 292, "optical_frequencies_at_gamma_cm-1": [101, 107, 140, 142, 146, 171, 186, 189, 212, 214, 214, 217, 248, 254, 258, 260, 263, 264], "frequencies_at_zone_boundary_cm-1": {"q = (0, 0, 3/2)": [57, 59, 76, 77, 123, 137, 160, 163, 164, 173, 173, 174, 201, 217, 219, 259, 259, 261, 262, 263, 264], "q = (0, 1/2, 1)": [100, 108, 120, 128, 132, 137, 143, 147, 160, 164, 181, 187, 199, 210, 218, 245, 248, 253, 259, 284, 290], "q = (1/2, 0, 1/2)": [102, 103, 116, 125, 130, 136, 146, 146, 167, 173, 174, 181, 188, 207, 218, 242, 260, 264, 266, 266, 289]}, "dispersion_cm-1": {"(ζ, 0, 0)": {"ζ = 0": [0, 0, 0, 101, 107, 140, 142, 146, 171, 186, 189, 212, 214, 215, 217, 248, 254, 258, 260, 263, 264], "ζ = 3/8*": [86, 95, 111, 127, 129, 139, 141, 160, 164, 166, 179, 180, 186, 205, 227, 243, 256, 261, 264, 270, 287], "ζ = 3/4*": [81, 85, 92, 114, 132, 142, 152, 158, 162, 162, 166, 193, 196, 198, 217, 249, 258, 261, 266, 272, 279], "ζ = 9/8*": [51, 66, 87, 94, 108, 147, 149, 160, 166, 169, 178, 180, 209, 212, 214, 253, 255, 259, 265, 269, 271], "ζ = 3/2": [104, 107, 115, 126, 132, 132, 145, 147, 161, 161, 185, 187, 200, 208, 217, 246, 248, 253, 261, 284, 292]}, "(ζ, ζ, 0)": {"ζ = 0": [0, 0, 0, 101, 107, 140, 142, 146, 171, 186, 189, 212, 214, 215, 217, 248, 254, 258, 260, 263, 264], "ζ = 1/6*": [63, 78, 118, 122, 131, 135, 139, 155, 156, 171, 173, 190, 192, 213, 225, 246, 249, 263, 265, 272, 280], "ζ = 1/4*": [89, 105, 127, 130, 133, 136, 138, 157, 161, 163, 179, 180, 196, 205, 225, 240, 247, 266, 267, 278, 282], "ζ = 1/3*": [105, 113, 119, 127, 139, 139, 146, 153, 156, 163, 171, 178, 191, 224, 230, 236, 242, 263, 265, 279, 285], "ζ = 1/2": [104, 107, 115, 126, 132, 132, 145, 147, 161, 161, 185, 187, 200, 208, 217, 246, 248, 253, 261, 284, 292]}, "(0, 0, ζ)": {"ζ = 0": [0, 0, 0, 101, 107, 140, 142, 146, 171, 186, 189, 212, 214, 215, 217, 248, 254, 258, 260, 263, 264], "ζ = 3/8*": [17, 18, 37, 98, 104, 142, 145, 148, 169, 184, 187, 204, 213, 215, 221, 246, 258, 258, 260, 263, 264], "ζ = 3/4*": [34, 35, 72, 91, 95, 146, 152, 152, 167, 179, 183, 190, 215, 217, 217, 249, 259, 260, 262, 263, 264], "ζ = 9/8*": [49, 50, 82, 84, 102, 149, 154, 159, 168, 172, 177, 177, 207, 216, 218, 255, 259, 261, 262, 263, 265], "ζ = 3/2": [57, 59, 76, 77, 123, 137, 160, 163, 164, 173, 173, 174, 201, 217, 219, 259, 259, 261, 262, 263, 264]}}, "density_of_states": {"bin_width_cm-1": 20, "percent_of_modes": [0, 0, 1, 2, 4, 8, 12, 12, 12, 9, 7, 4, 12, 11, 5]}, "mean_frequency_cm-1": 184, "mean_frequency_by_element_cm-1": {"Co": 200, "Ga": 172}, "debye_temperature_of_the_mean_frequency_K": 353, "widest_gap_cm-1": 0, "zero_point_energy_meV_per_atom": 34.2, "vibrational_free_energy_meV_per_atom": {"50 K": 34, "100 K": 31, "200 K": 15, "298 K": -11, "600 K": -135, "1000 K": -359}, "vibrational_entropy_J_per_K_mol_atoms": {"50 K": 2.0, "100 K": 8.7, "200 K": 21.4, "298 K": 30.4, "600 K": 47.2, "1000 K": 59.8}, "isochoric_heat_capacity_J_per_K_mol_atoms": {"50 K": 5.3, "100 K": 14.5, "200 K": 21.4, "298 K": 23.2, "600 K": 24.5, "1000 K": 24.8}, "isochoric_specific_heat_at_298_K_J_per_g_K": 0.357, "mean_on_site_force_constant_N_per_m": {"Co": 152, "Ga": 135}, "rms_displacement_along_one_axis_at_298_K_Å": {"Co": 0.073, "Ga": 0.076}, "rms_displacement_along_one_axis_at_0_K_Å": {"Co": 0.04, "Ga": 0.04}, "rms_displacement_by_axis_at_298_K_Å": {"Co": {"c": 0.073, "perpendicular to c": 0.072}, "Ga": {"c": 0.075, "perpendicular to c": 0.077}}}, "ground_state": {"method": "r²SCAN", "program": "dft", "energy_above_hull_meV_per_atom": 34, "magnetic_order": "antiferromagnetic"}, "notes_on_the_results": {"notes": ["The zone's boundary is listed only where a wave doubles the cell. The softest mode there has 53% of its kinetic energy on Ga and 47% on Co, and moves the atoms mostly perpendicular to c.", "The spectrum has no gap wider than 6 cm⁻¹.", "The forces are those of its calculated antiferromagnetic order at 0 K.", "The remaining notes are on the crystal's structure and ground state.", "DFT often gives a metal weak moments that the real one lacks, so this one's may not be real.", "In its magnetic order, a distortion shifts atoms by up to 0.01 Å, which is averaged out in the structure that is given."]}, "run_times": {"this_property": ["r²SCAN single point, 65 runs (spin-polarised): from 44 s (14 atoms, 576 k-points) to 11 min (28 atoms, 288 k-points) on 16 vCPUs, summing to 3.9 h.", "phonopy, phonon spectrum and thermal properties from given force constants (7 atoms): 2 s on 4 vCPUs (AMD EPYC).", "phonopy, phonon density of states from given force constants (7 atoms): 2 s on 4 vCPUs (AMD EPYC).", "phonopy, phonon dispersion from given force constants (7 atoms): 2 s on 4 vCPUs (AMD EPYC).", "Together these used 62 vCPU-hours."]}}